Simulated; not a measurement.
{"formula": "YbB2O4Cl", "space_group": "P-1", "property": "electric field gradients and quadrupole couplings", "method": {"name": "r²SCAN", "program": "dft", "known_error": "In our tests on 74 crystals, none a known magnet or with a U, 83 quadrupole couplings lay typically 10% from the measured ones, but small ones can be far off, and in four salts with nearly degenerate d orbitals Fe's Mössbauer splittings were mostly 1.6 to 3 times too large."}, "notes": ["The gradients are for atoms at rest. Vzz is the tensor's principal value of largest size. A coupling is the size of eQVzz/h, for the isotope's tabulated quadrupole moment Q (Stone, IAEA, INDC(NDS)-0833, 2021). A site's number counts its element's sites in the structure's order.", "Spin–orbit coupling is left out, which can move the gradients at and beside Yb. In our tests it moved some heavy elements' by next to nothing, and Bi's in Bi₂Se₃ by over half.", "The gradients are those of the magnetic state, whose order, uneven filling of the orbitals or slight distortion can give a site a gradient or an asymmetry that the structure's symmetry forbids. Where it makes a site's atoms differ, the largest is given. An NQR line leaves out the hyperfine field of that order, which would split it.", "The remaining notes are on the crystal's structure and ground state.", "r²SCAN binds trivalent Yb too weakly, by about 0.6 eV for each Yb atom beyond its usual error, and divalent YbCl₂ by 0.4, in our tests against measurement. It also puts Yb's filled 4f levels too high, which narrows the gap of a compound of divalent Yb or closes it.", "Beside the open 4f shell of trivalent Ce, Eu or Yb, the gap in r²SCAN usually opens at the 4f levels, and was 4 to 8 times too narrow in our tests on five oxides.", "r²SCAN can choose the wrong magnetic order, or give one to a crystal that really has none."], "caution": "The crystal's structure or ground state is in some doubt; see the notes after the results.", "values": {"sites": {"Yb": {"Vzz_1e21_V_per_m2": null}, "B1": {"Vzz_1e21_V_per_m2": 2.8, "asymmetry": 0.38, "isotope": "11B", "quadrupole_coupling_size_MHz": 2.75, "highest_NQR_line_MHz": 1.41}, "B2": {"Vzz_1e21_V_per_m2": 2.47, "asymmetry": 0.49, "isotope": "11B", "quadrupole_coupling_size_MHz": 2.43, "highest_NQR_line_MHz": 1.26}, "O1": {"Vzz_1e21_V_per_m2": 8.45, "asymmetry": 0.31, "isotope": "17O", "quadrupole_coupling_size_MHz": 5.23, "highest_NQR_line_MHz": 1.54}, "O2": {"Vzz_1e21_V_per_m2": -7.08, "asymmetry": 0.51, "isotope": "17O", "quadrupole_coupling_size_MHz": 4.38, "highest_NQR_line_MHz": 1.26}, "O3": {"Vzz_1e21_V_per_m2": 4.53, "asymmetry": 0.47, "isotope": "17O", "quadrupole_coupling_size_MHz": 2.81, "highest_NQR_line_MHz": 0.809}, "O4": {"Vzz_1e21_V_per_m2": 8.44, "asymmetry": 0.65, "isotope": "17O", "quadrupole_coupling_size_MHz": 5.23, "highest_NQR_line_MHz": 1.47}, "Cl": {"Vzz_1e21_V_per_m2": -5.6, "asymmetry": 0.76, "Vzz_axis": "at 84° to its shortest bond (to Yb)", "isotope": "35Cl", "quadrupole_coupling_size_MHz": 11.1, "highest_NQR_line_MHz": 6.04}}}, "structure": {"cell": {"a": 4.226, "b": 6.25, "c": 7.928, "alpha": 83.53, "beta": 86.89, "gamma": 76.43}, "sites": [["Yb", "2i", 0.0809, 0.0687, 0.2139], ["B", "2i", 0.189, 0.346, 0.851], ["B", "2i", 0.3865, 0.44, 0.1984], ["O", "2i", 0.0523, 0.4619, 0.1821], ["O", "2i", 0.1329, 0.1567, 0.9291], ["O", "2i", 0.4433, 0.7692, 0.7858], ["O", "2i", 0.5065, 0.3658, 0.8173], ["Cl", "2i", 0.0902, 0.2138, 0.5383]], "relaxed_in": "r²SCAN", "starting_structure": "a guess, made by putting other elements into another crystal's structure, and relaxing or resizing it with learned potentials"}, "ground_state": {"method": "r²SCAN", "program": "dft", "energy_above_hull_meV_per_atom": 38, "magnetic_order": "ferromagnetic", "kind_of_order_is_decided_in_this_method": false}, "notes_on_the_results": {"notes": ["In 10²¹ V/m², Vzz comes out as +10.0 (asymmetry 0.62) at Yb. That isn't given as a value, since the f shell may be partly filled, and this calculation can't be relied on for which of its orbitals are filled.", "By Löwdin's projections, Cl's p orbital along the axis of Vzz holds 1.87 electrons, and the two across it 1.78 each on average. These counts move charge from anions to cations, so they compare only between sites with like neighbours, and to about 0.03 electron. In our tests an imbalance of under 0.2 electron followed the gradient poorly.", "The remaining notes are on the crystal's structure and ground state.", "The magnetic order is undecided, since the lowest states are too close to rank with confidence."]}, "run_times": {"this_property": ["r²SCAN single point with electric field gradients (16 atoms, 216 k-points, spin-polarised): 3.5 min on 16 vCPUs (Intel Xeon).", "r²SCAN single point (16 atoms, 216 k-points, spin-polarised): 3.9 min on 16 vCPUs (Intel Xeon).", "Together these used 2.0 vCPU-hours."]}}